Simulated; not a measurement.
{"formula": "Mg4Ta2O9", "space_group": "P-3c1", "property": "the band gap in LAK, TASK, mTASK or HLE17, semilocal stand-ins for a hybrid", "method": {"name": "a meta-GGA made for gaps, starting from the crystal as relaxed in r²SCAN", "program": "VASP 6.6.1", "settings": {"functional": "mTASK"}, "run_in": "mTASK", "in_general": "Each meta-GGA is self-consistent on the ground state's structure and magnetic order, without spin–orbit coupling. In our tests against measured gaps, mean errors for s–p semiconductors and wide-gap insulators were: TASK +0.1 and −0.5 eV, mTASK +0.4 and +0.5, LAK −0.2 and −2.4, HLE17 −0.3 and −1.7, and r²SCAN −0.6 and −2.5. All were low for oxides with empty d shells, and TASK averaged −0.7 in oxides and fluorides. VASP gives the levels, and our own scripts find the band edges. Any check in GPAW calls Libxc through a wrapper of our own for LAK and HLE17, and makes some of its PAW files afresh."}, "values": {"band_gap_in_mTASK_in_eV": 5.84, "excess_of_the_least_direct_gap_over_the_band_gap_in_mTASK_in_eV": 0}, "structure": {"cell": {"a": 5.155, "c": 14.029}, "sites": [["Mg", "4d", "1/3", "2/3", 0.0162], ["Mg", "4d", "1/3", "2/3", 0.3094], ["Ta", "4c", 0, 0, 0.1427], ["O", "6f", 0.2885, 0, 0.25], ["O", "12g", 0.0287, 0.3467, 0.9153]], "relaxed_in": "r²SCAN", "starting_structure": "a measured one from the Crystallography Open Database"}, "notes_on_the_results": {"notes": ["Band gap in mTASK, by VASP, on the structure that r²SCAN gave: 5.84 eV, direct, at Γ.", "Band gap in r²SCAN itself, by our DFT code in the ground state: 4.85 eV, direct, at Γ."]}, "run_times": {"this_calculation": ["VASP, mTASK ground state and band-edge search (30 atoms, 36 k-points): 12 min on 16 vCPUs (AMD EPYC)."]}}